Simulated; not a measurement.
{"formula": "SrFe2(SeO3)4", "space_group": "P2/m", "property": "relaxed structure and formation energy", "method": {"name": "r²SCAN+U (U = 2.5 eV on Fe)", "program": "dft", "known_error": "On oxides and halides with a U in our tests, it missed measured formation enthalpies by 0.03 eV per atom and volumes by 1% on average. Its competing phases and elements may have used any of our builds. Put on one zero, their energies agreed within 0.13 meV per atom in nine of ten, but about one magnetic run in fifty ended in another state."}, "notes": ["A learned potential took the relaxation's first steps, and DFT finished it. No distortion of lower symmetry was looked for, except any that an order of spins or orbitals brings, so the crystal may be unstable against one.", "The hull is built from a list of measured and predicted phases of these elements, in the same method. Most of those were relaxed by a learned potential and then loosely by DFT, which in a few left the potential's cell as it was.", "The energies of the metals with a U, and of O₂, F₂ and Cl₂, each have a shift that is fitted to measured formation enthalpies.", "A label such as Fe1 counts that element's sites, in the structure's order.", "The formation energy is relative to fcc Sr (ferromagnetic in r²SCAN, unlike the real metal; the moments lower that metal by about 8 meV per Sr atom), Fe's fitted energy, trigonal Se and O₂'s fitted energy.", "Our list of phases has no other structure of this formula, so none was compared.", "The relaxed crystal is itself among the listed phases, one from the Materials Project.", "Its gap is called direct or indirect in the zone of the magnetic cell, which is twice as large as the crystal's primitive cell and folds its bands.", "In our tests on oxides, the gap in r²SCAN with a U missed measured ones by 0.5 eV on average, and was about as often too wide as too narrow.", "r²SCAN+U can choose the wrong magnetic order, or give one to a crystal that really has none."], "values": {"formation_energy_eV_per_atom": -1.447, "energy_above_hull_meV_per_atom": 5, "band_gap_eV": 2.57, "gap_is_direct": false, "least_direct_gap_eV": 2.58, "density_g_per_cm3": 4.26, "volume_Å3_per_atom": 14.52, "magnetic_order": "antiferromagnetic", "kind_of_order_is_decided_in_this_method": true, "net_moment_μB_per_formula_unit": 0.0, "dimensions_of_bonding": 3, "is_polar": false, "nearest_neighbours_Å": {"Se–O": 1.68, "Fe–O": 1.99, "Sr–O": 2.64}, "neighbours": {"Sr": "8 O (4 at 2.64 and 4 at 2.68 Å) [distorted SrO₈ cube]", "Fe1 and Fe2": "6 O at 1.99 to 2.04 Å [FeO₆ octahedron, angles 86 to 94°]", "Se1 and Se2": "3 O at 1.68 to 1.72 Å [SeO₃ trigonal pyramid]", "O1 and O2": "1 Se at 1.68 to 1.69 Å and 1 Fe at 1.99 to 2.00 Å (Se–O–Fe 144 to 150°)", "O3 and O4": "1 Se at 1.72 Å, 1 Fe at 2.03 to 2.04 Å (Se–O–Fe 115 to 116°) and 1 Sr at 2.64 to 2.68 Å"}, "shortest_distances_of_other_pairs_Å": {"Sr–Fe": 3.59}, "lowest_mixture_of_other_formulas": [{"formula": "Sr3Fe2(SeO3)6", "space_group": "R-3c", "share_of_atoms": 0.509, "formation_energy_eV_per_atom": -1.711, "structure_is_from": "the Materials Project"}, {"formula": "Fe2(SeO3)3", "space_group": "P6_3/m", "share_of_atoms": 0.491, "formation_energy_eV_per_atom": -1.183}], "energy_above_that_mixture_meV_per_atom": 5}, "structure": {"cell": {"a": 7.109, "b": 5.403, "c": 7.184, "beta": 91.5}, "sites": [["Sr", "1a", 0, 0, 0], ["Fe", "1c", 0, 0, 0.5], ["Fe", "1e", 0.5, 0.5, 0], ["Se", "2m", 0.4114, 0, 0.7789], ["Se", "2n", 0.2066, 0.5, 0.3909], ["O", "2m", 0.269, 0, 0.5873], ["O", "2n", 0.3942, 0.5, 0.254], ["O", "4o", 0.0727, 0.2567, 0.3063], ["O", "4o", 0.3173, 0.234, 0.9103]], "relaxed_in": "r²SCAN+U (U = 2.5 eV on Fe)", "before_relaxation": {"source": "a calculated one from the Materials Project", "space_group": "P2/m", "cell": {"a": 7.225, "b": 5.464, "c": 7.293, "beta": 91.64}, "sites": [["Sr", "1a", 0, 0, 0], ["Fe", "1c", 0, 0, 0.5], ["Fe", "1e", 0.5, 0.5, 0], ["Se", "2m", 0.4107, 0, 0.7778], ["Se", "2n", 0.2037, 0.5, 0.3877], ["O", "2m", 0.2682, 0, 0.5852], ["O", "2n", 0.39, 0.5, 0.2496], ["O", "4o", 0.0682, 0.2551, 0.3056], ["O", "4o", 0.3181, 0.2347, 0.9101]]}}, "notes_on_the_results": {"notes": ["Through its 8 O, Sr shares edges with 2 Fe and 2 Se, and corners with 4 Fe and 4 Se. Through its 6 O, Fe1 shares edges with 2 Sr, and corners with 6 Se. Through its 6 O, Fe2 shares corners with 4 Sr and 6 Se. Through its 3 O, Se1 shares an edge with 1 Sr, and corners with 3 Fe. Through its 3 O, Se2 shares corners with 2 Sr and 3 Fe.", "Occupations of the d shells' natural orbitals, out of 1 for each spin, with U = 2.5 eV on Fe: Fe1, majority 1.00 × 2, 0.99 × 3 and minority 0.25 × 2, 0.09 × 2, 0.06; Fe2, majority 1.00 × 2, 0.99 × 3 and minority 0.25, 0.24, 0.09 × 2, 0.06."]}, "run_times": {"relaxation_and_ground_state": ["r²SCAN+U single point, 7 runs (19 atoms, 48 k-points): from 15 s (light settings) to 27 s (spin-polarised) on 4 vCPUs (AMD EPYC), summing to 2.4 min.", "r²SCAN+U single point, 12 runs (spin-polarised): from 10 s (38 atoms, 24 k-points, light settings) to 68 s (38 atoms, 84 k-points) on 16 vCPUs (AMD EPYC), summing to 4.6 min.", "r²SCAN+U relaxation (19 atoms, 48 k-points, spin-polarised, 5 steps): 18 s on 16 vCPUs (AMD EPYC).", "r²SCAN+U single point with band energies, 3 runs (38 atoms, 84 k-points, spin-polarised): from 74 s (bands at 30 k-points) to 2.1 min (bands at 95 k-points) on 16 vCPUs (AMD EPYC), summing to 4.6 min.", "Together these used 2.7 vCPU-hours."]}}